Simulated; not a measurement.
{"formula": "ZrTi3Ru4", "space_group": "Pmmm", "property": "optical response and colour of a metal", "method": {"name": "r²SCAN", "program": "dft", "known_error": "In our tests on 21 metals, its reflectance near 633 nm missed the measured one by 4 percentage points in the median, but by 19 to 28 in copper, TiN and AuAl₂, and in an earlier test by 38 in VN."}, "notes": ["The spectrum is that of independent particles, without local fields or spin–orbit coupling. The free electrons' damping isn't calculated, but taken as 0.1 eV. The transitions between bands are smeared by 0.1 eV, and their lifetimes, which would smooth peaks and dips, are left out.", "A reflectance is a flat surface's at normal incidence, and the colour is that of its mirror reflection in daylight. They and ε are means over polarisations. The film is free-standing and has that mean ε, and the sunlight is AM1.5G. The sphere is far smaller than the wavelength, and a value for a range is a mean over photon energy.", "The lowest plasmon is taken as the first energy at which ε₁ rises through zero with an ε₂ under 2, or under 5 if that zero is sharp. The strongest peak of energy loss can lie far higher. Over 8 eV ε₁ often grazes zero, so the plasmon can be many eV wide, and another zero could have counted. Its energy hasn't been tested against measurement."], "structure": {"cell": {"a": 3.12, "b": 4.413, "c": 8.811}, "sites": [["Zr", "1a", 0, 0, 0], ["Ti", "1c", 0, 0, 0.5], ["Ti", "2r", 0, 0.5, 0.2569], ["Ru", "1f", 0.5, 0.5, 0], ["Ru", "1h", 0.5, 0.5, 0.5], ["Ru", "2s", 0.5, 0, 0.2596]], "relaxed_in": "r²SCAN", "starting_structure": "a calculated one from the Alexandria database"}, "values": {"unscreened_plasma_energy_of_free_electrons_eV": 4.67, "least_unscreened_plasma_energy_over_polarisations_eV": 4.46, "polarisation_of_plasmon_and_onset": "none, as they are those of the mean ε", "lowest_plasmon_eV": 11.19, "interband_onset_eV": null, "reflectance_percent": {"450 nm": 59, "550 nm": 58, "633 nm": 58, "650 nm": 58}, "permittivity_at_633_nm": {"ε1": 18, "ε2": 34}, "interband_ε2": {"0.5 eV": 19, "0.75 eV": 21, "1 eV": 20, "1.25 eV": 20, "1.5 eV": 21, "2 eV": 34, "3 eV": 28, "5 eV": 16}, "colour_CIELAB": {"L*": 81, "a*": 0, "b*": -1, "C*": 1}, "sunlight_absorbed_by_an_opaque_piece_percent": 44, "daylight_through_a_10_nm_film_percent": 12, "width_of_hyperbolic_range_eV": 0.0, "absorption_of_a_small_sphere_in_water_um2_per_um3": {"400 to 700 nm": 7.2, "700 to 1350 nm": 3.3}, "mean_interband_ε2_from_800_to_2500_nm": 20}, "ground_state": {"method": "r²SCAN", "program": "dft", "energy_above_hull_meV_per_atom": 36, "magnetic_order": "none"}, "notes_on_the_results": {"notes": ["The free electrons' plasma energy is 4.67 eV (4.8 along a, 4.7 along b and 4.5 along c). The mean ε₁ first rises through zero at 0.81 eV, but with an ε₂ of 24 that is too damped to count as a plasmon. The lowest zero that is sharp, or has little loss, is the plasmon at 11.19 eV.", "Up to 8 eV, the mean ε₂ of the transitions between bands has a local peak of 34 at 2.1 eV. It is already over 1 at 0.3 eV, the lowest energy that is looked at, so no onset is given. A clear window, in which it stays under 1 just above the plasmon, is looked for only where the plasmon lies under 5 eV.", "Between 0.5 and 5 eV, a small sphere of it in water absorbs with its most prominent peak at 0.84 eV, where its cross-section for each volume is 3.7 μm² per μm³ and ε is 2.1 + 21i for the polarisation that absorbs most. By 5 eV that cross-section has risen further, to 31. The sphere's plasmon needs ε₁ near −3.5 and a small ε₂.", "From 3.48 eV to 3.74 eV, ε₁ is negative for one polarisation and positive for another, and that is the widest of several such stretches. But to count as hyperbolic it has to be larger in size than ε₂ in both, and no such range is 0.05 eV wide. Within that stretch it comes nearest at 3.64 eV, where ε is −1.9 + 24i along a, 1.1 + 23i along b and 0.38 + 23i along c."]}, "run_times": {"this_property": ["r²SCAN single point with independent-particle optics (8 atoms, 512 k-points, 136 bands, k·p interpolation between the k-points): 2.9 min on 4 vCPUs (AMD EPYC)."]}}